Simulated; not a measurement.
{"formula": "CaPd6Al12", "space_group": "R-3m", "property": "Bader charges", "method": {"name": "r²SCAN, with Bader's analysis of the density", "program": "our DFT code", "known_error": "In our tests on over 100 crystals, our DFT code's and VASP's mean charges of an element differed by 0.01 e in the median, and by about 0.3 e at most, in perchlorates, where our DFT code's match a calculation with all the electrons."}, "notes": ["Sites are numbered by element in the order of the structure's list, and are given only where an element's atoms differ by 0.05 e or more.", "A Bader charge is not an oxidation state: in a salt it's usually smaller, and in an alloy it also counts how the atoms share the space.", "Our own script averages the atoms' charges, and gives any maximum of the density on a bond between two like atoms of a non-metal or metalloid to those atoms.", "Electrons between the atoms, as in an electride, count as an atom's unless the density has a maximum there."], "values": {"mean_charges_e": {"Ca": 1.39, "Pd": -2.88, "Al": 1.32}, "charges_of_unlike_sites_e": {"Al1": 1.57, "Al2": 1.08}, "mean_basin_volumes_Å3": {"Ca": 15.8, "Pd": 29.7, "Al": 10.7}}, "structure": {"cell": {"a": 11.348, "c": 8.673}, "sites": [["Ca", "3a", 0, 0, 0], ["Pd", "18h", 0.1415, 0.8585, 0.5796], ["Al", "18g", 0.3838, 0, 0.5], ["Al", "18h", 0.0857, 0.9143, 0.3173]], "relaxed_in": "r²SCAN", "starting_structure": "a calculated one from the Alexandria database"}, "ground_state": {"method": "r²SCAN", "program": "our DFT code", "energy_above_hull_meV_per_atom": 103, "magnetic_order": "none"}, "run_times": {"this_property": ["Our DFT code, r²SCAN single point with Bader charges (19 atoms, 7×7×7 k-mesh): 38 s on 16 vCPUs (Intel Xeon)."]}}